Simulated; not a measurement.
{"formula": "CuWO4", "space_group": "P-1", "property": "electronic permittivity and Born charges", "method": {"name": "HSE06 perturbation theory, with the ions held, on the structure from r²SCAN, in its magnetic order", "program": "dft", "known_error": "In our tests of HSE06 on 15 magnetic insulators, beside four in which it gave no value or didn't finish, the electronic permittivity was typically 6% from the measured one, and no crystal's mean error was much over 10%, except in two compounds of Eu, whose values were 20 and 51% too high."}, "notes": ["The indices and the reflectance, at normal incidence, hold well below the gap and above the vibrations, and the polarisability is by Clausius and Mossotti's relation. A single permittivity is a mean over directions, and the single index and the reflectance follow from the mean electronic permittivity. The principal indices are listed lowest first, and the birefringence is their spread.", "Tensors have x along a and y in the plane of a and b, and a Born tensor is that of the atom at its site's listed position, with a row for each direction of the field. An element's sites are numbered in the structure's order.", "The structure's stability wasn't tested in HSE06.", "The values leave out spin–orbit coupling.", "The remaining notes are on the crystal's structure and ground state.", "A crystal with this formula and space group has been made, but this one began from another, predicted structure, and needn't have the same arrangement of atoms.", "r²SCAN can choose the wrong magnetic order, or give one to a crystal that really has none."], "caution": "The crystal's structure or ground state is in some doubt; see the notes after the results.", "values": {"electronic_permittivity": 3.78, "refractive_index": 1.95, "principal_refractive_indices": [1.857, 1.949, 2.026], "birefringence": 0.169, "reflectance_below_the_gap": 0.103, "electronic_polarisability_Å3_per_formula_unit": 9.79, "electronic_permittivity_tensor": [[3.68, -0.26, -0.13], [-0.26, 3.76, 0.09], [-0.13, 0.09, 3.91]], "born_charges_e": [{"site": "Cu", "mean": 2.33, "tensor": [[1.54, -0.53, 0.19], [-0.49, 2.69, 0.34], [-0.09, 0.26, 2.76]]}, {"site": "W", "mean": 5.76, "tensor": [[6.69, -0.33, -0.74], [-0.09, 5.02, -0.09], [-0.25, -0.04, 5.57]]}, {"site": "O1", "mean": -2.01, "tensor": [[-2.51, 0.21, -0.97], [-0.02, -1.52, -0.49], [-1.08, -0.31, -2.01]]}, {"site": "O2", "mean": -2.21, "tensor": [[-1.64, 1.1, 0.98], [0.65, -1.48, -0.8], [1.15, -1.03, -3.51]]}, {"site": "O3", "mean": -1.82, "tensor": [[-1.03, 0.82, -0.26], [1.1, -3.31, 1.04], [-0.39, 0.98, -1.11]]}, {"site": "O4", "mean": -2.05, "tensor": [[-3.06, -1.27, 0.8], [-1.14, -1.4, 0.01], [0.66, 0.14, -1.7]]}]}, "structure": {"cell": {"a": 4.912, "b": 5.89, "c": 6.534, "alpha": 74.04, "beta": 91.72, "gamma": 70.98}, "sites": [["Cu", "2i", 0.1516, 0.2895, 0.1913], ["W", "2i", 0.3284, 0.3462, 0.6414], ["O", "2i", 0.0522, 0.2828, 0.4793], ["O", "2i", 0.1513, 0.3783, 0.8838], ["O", "2i", 0.4145, 0.957, 0.2545], ["O", "2i", 0.4515, 0.4478, 0.3432]], "relaxed_in": "r²SCAN", "starting_structure": "a calculated one from the Alexandria database"}, "ground_state": {"method": "r²SCAN", "program": "dft", "energy_above_hull_meV_per_atom": 45, "magnetic_order": "antiferromagnetic"}, "notes_on_the_results": {"notes": ["The remaining notes are on the crystal's structure and ground state.", "Another structure of this formula, a measured one (COD 2101692) in space group P-1 too but with its atoms arranged differently, lies 40 meV per atom below the crystal.", "Without a U, the gap in r²SCAN of a compound with moments on an open d shell can be several times too narrow."]}, "run_times": {"this_property": ["HSE06 single point (24 atoms, 16 k-points, spin-polarised): 39 s on 16 vCPUs (AMD EPYC).", "HSE06 DFPT permittivity and Born charges with their ground state (24 atoms, 16 k-points, further k-points of its own for the field's response, spin-polarised): 14 min on 32 vCPUs (Intel Xeon).", "Together these used 7.6 vCPU-hours."]}}